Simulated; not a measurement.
{"formula": "Y2NiZn", "space_group": "P2_1/m", "property": "electron–phonon coupling and superconductivity", "method": {"name": "Harmonic phonons and their coupling to the electrons by linear response in r²SCAN, without spin–orbit coupling, and then the isotropic Eliashberg equations, with an assumed μ* of 0.13, the conventional value (arXiv:cond-mat/9604124), which we take at the phonons' root mean square energy", "program": "dft", "known_error": "In our tests on 39 superconductors it gave 0.3 to 5.5 times the measured transition temperature, and typically 1.3 times, on 20 its λ was typically 1.5 times the value inferred from experiment, and a few metals that hardly superconduct, or don't, got transitions of up to 12 K."}, "notes": ["The mesh of phonons stands for a supercell 11 Å wide. The electrons' smearing of 0.4 eV, with which the phonons were calculated, can hide a weak charge-density wave. For the sums over the Fermi surface, the phonons and their coupling were interpolated onto a much denser mesh.", "With an eighth of the points on the mesh for the Fermi surface, λ comes out within 1%, and the transition within 0.1 K. The full mesh's density of states is within 3% of the converged one. The phonons' own mesh wasn't refined. At q = (0, 0, 0.5), q = (0, 0.5, 0.5), q = (0.5, 0, −0.5) and q = (0.5, 0.5, −0.5) in the reciprocal axes of the cell that is given, where a distortion would double the primitive cell, the phonons are merely interpolated, so an instability there could be missed.", "Spin fluctuations are left out, and if they are strong here they would lower the transition, or remove it.", "In our test, V and two compounds of Ni got three to five times their measured transitions, and other crystals that are rich in V, Cr or Ni may too.", "Our own script gets the gap at 0 K, which is Δ and not 2Δ, from the isotropic transition by Mitrović's fit, the coherence length from that gap, and the penetration depth from λ and the plasma energy, as means over directions for a crystal without defects."], "values": {"electron_phonon_coupling_lambda": 0.55, "lambda_by_the_element_that_moves": {"Y": 0.29, "Ni": 0.13, "Zn": 0.13}, "three_lowest_branches_share_of_lambda_percent": 34, "most_strongly_coupled_share_of_the_zone_that_gives_half_of_lambda_percent": 45, "superconducting_temperature_K": 1.3, "superconducting_temperature_at_other_mu_star_K": {"0.10": 2.0, "0.16": 0.72}, "superconducting_temperature_anisotropic_K": 1.4, "superconducting_temperature_by_mcmillans_formula_K": 1.5, "superconducting_temperature_by_allen_and_dynes_formula_K": 1.5, "superconducting_gap_meV": 0.19, "gap_spread_percent": 49, "london_penetration_depth_nm": 81, "coherence_length_nm": 210, "sommerfeld_coefficient_with_phonon_enhancement_mJ_per_K2_per_mol_of_formula_units": 13, "states_of_both_spins_at_fermi_level_per_eV_per_atom": 0.88, "plasma_energy_eV": 3.0, "root_mean_square_fermi_speed_1e6_m_per_s": 0.29, "coupling_weighted_logarithmic_mean_phonon_energy_meV": 11, "coupling_weighted_root_mean_square_phonon_energy_meV": 14, "lambda_times_mean_square_phonon_energy_meV2": 100, "phonon_energy_below_which_half_of_lambda_lies_meV": 12, "highest_phonon_energy_meV": 23}, "structure": {"cell": {"a": 5.817, "b": 4.401, "c": 7.315, "beta": 112.75}, "sites": [["Y", "2e", 0.1778, 0.25, 0.4178], ["Y", "2e", 0.7166, 0.25, 0.9285], ["Ni", "2e", 0.1642, 0.25, 0.7893], ["Zn", "2e", 0.6298, 0.25, 0.2917]], "relaxed_in": "r²SCAN", "starting_structure": "a calculated one from the Alexandria database"}, "ground_state": {"method": "r²SCAN", "program": "dft", "energy_above_hull_meV_per_atom": 28, "magnetic_order": "none"}, "notes_on_the_results": {"notes": ["The anisotropic transition temperature is from equations that let the gap vary over the Fermi surface, and follow the density of states away from the Fermi level. At a quarter of that temperature, the middle 90% of the states at the Fermi level have gaps of 0.16 to 0.26 meV, a spread of 49% of their mean."]}, "run_times": {"this_property": ["r²SCAN single point (8 atoms, 60 k-points): 9 s on 4 vCPUs (Intel Xeon).", "r²SCAN single point (8 atoms, 490 k-points): 18 s on 16 vCPUs (Intel Xeon).", "r²SCAN relaxation (8 atoms, 240 k-points, 2 steps): 11 s on 16 vCPUs (Intel Xeon).", "r²SCAN DFPT electron–phonon coupling with its ground state, Boltzmann resistivity and Eliashberg equations (8 atoms, 216 k-points, 8-point q-mesh, 4,096-point fine k- and q-mesh): 77 min on 60 vCPUs (Intel Xeon).", "Together these used 78 vCPU-hours."]}}